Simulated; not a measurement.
{"formula": "Li2SnO3", "space_group": "C2/c", "property": "lattice thermal conductivity", "of": {"temperature_K": 600}, "method": {"name": "the phonons' Boltzmann equation with three-phonon, four-phonon and isotope scattering, and wave-like tunnelling between branches, on forces from r²SCAN", "program": "The DFT code, phono3py 4.13 and FourPhonon 1.3, with our own scripts for the force constants", "known_error": "In our tests near 300 K, some in PBEsol, crystals that were too anharmonic for this method or had imaginary modes came out at 0.3 to 4 times the measured value."}, "notes": ["The crystal is taken as perfectly ordered, and any mixing of its elements on one kind of site, as in a solid solution, would usually lower the conductivity, and greatly if their masses differ widely.", "An element's sites are numbered in the order in which the structure lists them.", "Wavevectors q are in the reciprocal axes of the conventional cell.", "The values leave out spin–orbit coupling.", "The remaining notes are on the crystal's structure and ground state.", "The gap in r²SCAN is typically 20 to 30% too narrow, by our tests."], "caution": "Some of these results are doubtful; see the notes after them.", "values": {"conductivity_W_per_m_K": null}, "structure": {"cell": {"a": 5.287, "b": 9.182, "c": 9.984, "beta": 100.33}, "sites": [["Li", "4c", 0.25, 0.25, 0], ["Li", "4e", 0, 0.5852, 0.25], ["Li", "8f", 0.2354, 0.4222, 0.4991], ["Sn", "4e", 0, 0.2497, 0.25], ["Sn", "4e", 0, 0.9172, 0.25], ["O", "8f", 0.1108, 0.0832, 0.1331], ["O", "8f", 0.1346, 0.4076, 0.1305], ["O", "8f", 0.1362, 0.2404, 0.6331]], "relaxed_in": "r²SCAN", "starting_structure": "a calculated one from the Materials Project"}, "ground_state": {"method": "r²SCAN", "program": "dft", "energy_above_hull_meV_per_atom": 0, "magnetic_order": "none"}, "notes_on_the_results": {"notes": ["The conductivity isn't settled, since at 600 K the calculated widths of its phonons are on average 35.9% of their frequencies, counting none as over 100%, and we trust this perturbation theory only up to 8%. Without four-phonon scattering, whose calculated rates are unsure once they are so high, the mean width would be 10.5%. The fitted force constants give no imaginary phonon.", "The solution itself came to 1.19 W/(m K), as a mean over directions. That and the figures below may be far off, and count as no values. In our tests, crystals that were too anharmonic mostly came out at 0.4 to 0.9 times their measured conductivities, but CuI at 4 times. The force constants were fitted to the forces in 70 randomly displaced supercells, with Born charges found by perturbation theory with r²SCAN.", "By direction, the solution came to 1.23 W/(m K) along a, 1.21 along b and 1.12 along c.", "The heat capacity is 3.89 MJ/(m³ K). In displacements as large as classical thermal motion's, the cubic forces are 22% of the harmonic ones. The strongest bonds set that figure, which says little of a loosely held atom. Over all the modes, most of which carry little heat, the phonons' widths are on average 35.9% of their frequencies, and would be 10.5% without four-phonon scattering. Four-phonon collisions make 50% of the scattering of those that carry the heat.", "Half of the heat is carried by phonons below 66 cm⁻¹, and nine tenths below 535, in a spectrum that reaches 679. Half is carried by free paths of over 1.1 nm, in modes that hold 0.55% of the heat capacity. Half is carried by phonons that are faster than 3.2 km/s, and half by those that live longer than 0.29 ps. These medians follow whichever modes still carry the heat, so more scattering can raise them.", "By frequency, in steps of 100 cm⁻¹ from zero, the shares of the heat are 62, 9, 4, 2, 9, 8 and 6%. By branch, counted from the lowest at each wavevector, the first 6 carry 15, 25, 12, 4, 8 and 1%, and the other 66 together 34%.", "These are the 8 modes with the largest shares of the heat on this mesh of 210 wavevectors, each with its number of equivalent wavevectors, its frequency, speed and lifetime, and their joint share: branch 2 at q = (1/7, 0, 0), ×2, 38 cm⁻¹, 4.1 km/s, 5.4 ps, 9.1%; branch 2 at q = (0, 1/5, 0), ×2, 32 cm⁻¹, 4.3 km/s, 5.2 ps, 6.8%; branch 5 at q = (0, 0, 1/3), ×2, 64 cm⁻¹, 5.2 km/s, 1.4 ps, 4.7%; branch 2 at q = (1/7, 1/5, 0), ×4, 48 cm⁻¹, 4.2 km/s, 1.3 ps, 3.5%; branch 1 at q = (0, 1/5, 1/3), ×4, 34 cm⁻¹, 4.4 km/s, 0.92 ps, 3.5%; branch 1 at q = (1/7, 0, 0), ×2, 25 cm⁻¹, 3.5 km/s, 2.1 ps, 2.5%; branch 2 at q = (0, 0, 1/3), ×2, 30 cm⁻¹, 3.3 km/s, 1.6 ps, 2.1%; branch 3 at q = (1/7, 0, 0), ×2, 61 cm⁻¹, 6.0 km/s, 0.54 ps, 1.9%. The modes nearest Γ also stand for the longer waves that the mesh misses, so their shares, and those of the lowest frequencies, depend on the mesh. The four-phonon rates are sampled at random, so the lifetime and share of a mode that is scattered mostly that way can be far off.", "It would be 50% higher without four-phonon scattering, the same with one isotope of each element, and the same by relaxation times. Tunnelling between modes gives 74% of it, or 0.88 W/(m K), which is left out of the shares of the heat above. Our own correction for the longest sound waves, which phono3py's mesh samples poorly, gives 5% of the conductivity. In grains of 100 nm, whose walls scatter every phonon, it is 1.17 W/(m K), or 98% as much. That includes 0.88 W/(m K) of tunnelling, which was calculated again with the walls' scattering added to the modes' widths. Of the heat in those grains, tunnelling aside, half is carried below 71 cm⁻¹ and nine tenths below 540, and the lowest three branches carry 50%. With tunnelling, the conductivity within such a grain is 1.21 W/(m K) along a, 1.19 along b and 1.11 along c. Tunnelling isn't calculated again for the mean values without four-phonon scattering and with one isotope of each element, but is held at 0.88 W/(m K).", "By the fitted force constants, the lowest optical mode at Γ is 63 cm⁻¹, moving the atoms mostly along a, with 73% of its kinetic energy on Sn (37% on Sn2 and 36% on Sn1) and 24% on O; and the lowest mode of the waves that double the cell, at q = (0, 0, 1/2), is 41 cm⁻¹, with 68% of its kinetic energy on Sn (35% on Sn2 and 34% on Sn1) and 25% on O. A mode can be low because its atoms are heavy, so these shares needn't show which atom is held most loosely.", "At 600 K its phonons are strongly damped. Heat then also shifts their frequencies, which is left out, and can change the value by a third or more. This cell is nearly made up of copies of a smaller one, whose branches it folds together, so tunnelling's share isn't settled. In our test, on structures that a learned potential relaxed and with its forces, practically pure MgO, Si and AlN in cells of 16 to 64 atoms got 11 to 25% less conductivity than in their own cells, and up to 22% of it counted as tunnelling, against under 1%.", "A separate calculation of its harmonic spectrum, by frozen waves, found no imaginary mode at its own wavevectors."]}, "run_times": {"this_property": ["Drawing of randomly displaced supercells: 3 s on 4 vCPUs (AMD EPYC).", "r²SCAN single point, 74 runs: from 6 s (72 atoms, 2×2×2 k-mesh) to 19 s (120 atoms, 6 k-points) on 16 vCPUs, summing to 14 min.", "r²SCAN DFPT permittivity and Born charges with their ground state (24 atoms, 45 k-points, further k-points of its own for the field's response): 16 s on 16 vCPUs (AMD EPYC).", "phono3py and FourPhonon, phonon Boltzmann transport with three-phonon scattering and randomly sampled four-phonon processes, after a fit of force constants to given forces (24 atoms, 210 three-phonon q-points): 8.1 min on 16 vCPUs (AMD EPYC).", "Together these used 5.9 vCPU-hours."]}}